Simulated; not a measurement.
{"formula": "HfAl2", "space_group": "P6_3/mmc", "property": "relaxed structure and ground state", "method": {"name": "vdW-DF2", "program": "VASP 6.6.1", "in_general": "The crystal is relaxed with density functional theory in VASP, a plane-wave PAW code, using vdW-DF2, a nonlocal van der Waals functional, with spin. DFT starts from a learned potential's guess (PET-MAD or PET-OMat) where that lies near the starting structure, and from the starting structure too where the guess goes far. A few collinear magnetic orders are tried wherever a moment survives, and the relaxation keeps the starting symmetry unless such an order lowers it. All this is at 0 K, for perfectly ordered crystals, without zero-point energy, spin–orbit coupling or a Hubbard U. VASP gives the energies, forces and stresses, and our own optimiser moves the atoms and the cell, with the stress corrected for the finite cutoff."}, "values": {"volume_Å3_per_atom": 17.77, "density_g_per_cm3": 7.24, "formation_energy_eV_per_atom": -0.421, "band_gap_eV": 0.0, "magnetic_order": "none"}, "structure": {"cell": {"a": 5.293, "c": 8.79}, "sites": [["Hf", "4f", "1/3", "2/3", 0.0645], ["Al", "2a", 0, 0, 0], ["Al", "6h", 0.8293, 0.6586, 0.25]], "relaxed_in": "vdW-DF2", "starting_structure": "a calculated one from the Materials Project", "before_relaxation": {"space_group": "P6_3/mmc", "cell": {"a": 5.221, "c": 8.656}, "sites": [["Hf", "4f", "1/3", "2/3", 0.0648], ["Al", "2a", 0, 0, 0], ["Al", "6h", 0.8293, 0.6586, 0.25]]}}, "notes_on_the_results": {"notes": ["Relaxed HfAl₂: space group P6_3/mmc, 12 atoms in the primitive cell, 17.77 Å³ per atom, 7.24 g/cm³", "Neighbours: Hf has 12 Al (9 at 3.11 and 3 at 3.14 Å) and 4 Hf at 3.26 Å. Al1 has 6 Al at 2.70 Å and 6 Hf at 3.11 Å [icosahedron]. Al2 has 6 Al (2 at 2.58, 2 at 2.70 and 2 at 2.71 Å) and 6 Hf (4 at 3.11 and 2 at 3.14 Å) [icosahedron].", "Formation energy: −0.421 eV per atom, from hcp Hf (space group P6_3/mmc) and fcc Al (space group Fm-3m).", "Magnetism: no moments. No lower state came from starting with parallel spins.", "Band gap (vdW-DF2): none, so it is a metal. The density of states at the Fermi level, averaged over about 0.1 eV, is 0.31 per eV per atom."]}, "run_times": {"this_calculation": ["VASP, vdW-DF2 single point, 4 runs (12 atoms): from 46 s (144 k-points, light settings) to 72 s (144 k-points, spin-polarised, light settings) on 16 vCPUs (AMD EPYC), summing to 3.8 min.", "The learned potential PET-OMat, finite-difference Hessian to precondition DFT's relaxation, 2 runs (12 atoms): 10 to 12 s each on 4 vCPUs.", "VASP, vdW-DF2 relaxation, 2 runs (12 atoms): 2.3 min (320 k-points, 3 steps) and 4.4 min (144 k-points, 5 steps) on 16 vCPUs.", "VASP, vdW-DF2 single point with band energies (12 atoms, 320 k-points, bands at 64 k-points): 82 s on 16 vCPUs (Intel Xeon).", "Together these used 3.2 vCPU-hours."]}}